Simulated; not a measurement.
{"formula": "Au2ZrGa", "space_group": "I4/mmm", "property": "plasma frequency and Fermi velocity", "method": {"name": "r²SCAN", "program": "The DFT code and BoltzTraP2 26.3.1", "known_error": "In our tests on 28 metals, its plasma frequencies missed the measured ones by 13% in the median and were mostly too high, most of all in the magnets Fe and FeSn, at 1.7 and 2.6 times the measured."}, "notes": ["BoltzTraP2 interpolated the bands from 625 irreducible k-points. The sums over the Fermi surface are at 300 K, without spin–orbit coupling. The plasma frequency is Drude's, unscreened. All electrons are taken to have one mean free path λ, which isn't calculated. Correlations that make electrons heavier are left out."], "structure": {"cell": {"a": 4.3, "c": 7.859}, "sites": [["Au", "4d", 0, 0.5, 0.25], ["Zr", "2a", 0, 0, 0], ["Ga", "2b", 0, 0, 0.5]], "relaxed_in": "r²SCAN", "starting_structure": "a calculated one from the Alexandria database"}, "values": {"plasma_frequency_eV": 5.38, "rms_fermi_velocity_1e5_m_per_s": 6.56, "resistivity_times_mean_free_path_1e-16_ohm_m2": 12.1, "lowest_plasma_frequency_eV": 4.99, "highest_plasma_frequency_eV": 6.08, "resistivity_times_mean_free_path_along_best_axis_1e-16_ohm_m2": 9.11, "resistivity_times_mean_free_path_along_worst_axis_1e-16_ohm_m2": 14.4}, "ground_state": {"method": "r²SCAN", "program": "dft", "energy_above_hull_meV_per_atom": 90, "magnetic_order": "none"}, "notes_on_the_results": {"notes": ["The plasma frequency is 4.99 eV in the ab plane and 6.08 along c, with a root mean square of 5.38. On their own k-mesh, these sums have 0.47 states per eV and atom at the Fermi level.", "The resistivity times λ is 14.4 × 10⁻¹⁶ Ω m² in the ab plane and 9.11 along c, with a harmonic mean of 12.1."]}, "run_times": {"this_property": ["r²SCAN single point with band energies, 5 runs (4 atoms, 600 k-points): from 9 s (bands at 100 k-points) to 21 s (bands at 625 k-points) on 4 vCPUs (Intel Xeon), summing to 84 s.", "BoltzTraP2, band interpolation and Boltzmann transport, 3 runs (4 atoms, 4 bands): from 9 s (625 irreducible k-points) to 12 s (288 irreducible k-points) on 4 vCPUs (AMD EPYC), summing to 32 s.", "Together these used 7.7 vCPU-minutes."]}}